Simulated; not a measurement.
{"formula": "C6H6B2O4F2", "space_group": "P-1", "property": "Bader charges", "method": {"name": "r²SCAN+rVV10, with Bader's analysis of the density", "program": "our DFT code", "known_error": "In our tests on over 100 crystals, our DFT code's and VASP's mean charges of an element differed by 0.01 e in the median, and by about 0.3 e at most, in perchlorates, where our DFT code's match a calculation with all the electrons."}, "notes": ["Sites are numbered by element in the order of the structure's list, and are given only where an element's atoms differ by 0.05 e or more.", "A Bader charge is not an oxidation state: in a salt it's usually smaller, and in an alloy it also counts how the atoms share the space.", "Our own script averages the atoms' charges, and gives any maximum of the density on a bond between two like atoms of a non-metal or metalloid to those atoms.", "The remaining notes are on the crystal's structure and ground state.", "In a crystal of molecules, the gap in r²SCAN+rVV10 was typically 35 to 45% narrower than by G₀W₀ in our tests."], "structure": {"cell": {"a": 4.922, "b": 5.106, "c": 7.377, "alpha": 72.89, "beta": 85.21, "gamma": 87.7}, "sites": [["C", "2i", 0.0114, 0.1354, 0.1437], ["C", "2i", 0.1925, 0.0468, 0.8539], ["C", "2i", 0.2086, 0.1804, 0.9902], ["H", "2i", 0.2451, 0.5095, 0.4034], ["H", "2i", 0.3678, 0.7355, 0.6122], ["H", "2i", 0.3752, 0.3191, 0.9764], ["B", "2i", 0.0265, 0.2867, 0.2992], ["O", "2i", 0.1928, 0.6878, 0.5794], ["O", "2i", 0.2664, 0.4005, 0.3131], ["F", "2i", 0.3893, 0.0988, 0.7084]], "relaxed_in": "r²SCAN+rVV10", "starting_structure": "a measured one from the Crystallography Open Database"}, "values": {"mean_charges_e": {"C": -0.04, "H": 0.46, "B": 2.31, "O": -1.44, "F": -0.7}, "charges_of_unlike_sites_e": {"C1": -0.57, "C2": 0.44, "C3": 0.01, "H1": 0.64, "H2": 0.64, "H3": 0.09}, "mean_basin_volumes_Å3": {"C": 10.2, "H": 3.1, "B": 1.9, "O": 16.5, "F": 13.4}}, "ground_state": {"method": "r²SCAN+rVV10", "program": "our DFT code", "energy_above_hull_meV_per_atom": 270, "magnetic_order": "none"}, "notes_on_the_results": {"notes": ["The remaining notes are on the crystal's structure and ground state.", "Its volume ends 5% smaller than in the measured structure from which it began. The calculation leaves out thermal and zero-point expansion."]}, "run_times": {"this_property": ["Our DFT code, r²SCAN+rVV10 single point with Bader charges (20 atoms, 240 k-points): 16 s on 16 vCPUs (AMD EPYC)."]}}